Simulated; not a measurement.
{"formula": "Ti2IrPt", "space_group": "P4/mmm", "property": "orbital make-up of the electronic states", "method": {"name": "r²SCAN, with Löwdin's projections of the states", "program": "our DFT code", "known_error": "In our tests on 61 crystals, our DFT code and VASP agreed within 0.05 eV on a centre and 1 point on a share nine times in ten, but another choice of orbitals often changes a share by 10 to 60% of itself, and typically moves a centre by 0.1 eV, or by 0.3 for an early metal's d and 0.7 for a metal's p."}, "notes": ["Our DFT code projects the states on free atoms' orbitals, made orthogonal by Löwdin's method, and our own script averages over energy, so counts and shares are approximate.", "A shell's centre is the mean energy of the middle 80% of its filled states, over all its element's atoms, and its marks are the means around their 10% and 90% points. Its count includes its share of the bonds, so a formally empty shell has one too.", "Energies are from the Fermi level, and states are counted down to −12 eV, or −17 for Ti 3d. A shell may have gaps between its marks, so its centre is a mean and needn't be a level. Weight in a distant band can pull a mark far out, and the centre too.", "Densities of states are of both spins, and are converged to about 5%, except beside narrow peaks and in dips. Those at the Fermi level are averaged over about 0.1 eV, so beside a steep edge they take in its tail.", "The rest of the states lies in shells that aren't named, such as most elements' outer s, or in no orbital, as between the atoms. Most metals' empty p shells aren't projected on, so their neighbours' counts and shares take in part of that weight.", "These states are calculated without spin–orbit coupling, which would split Ir 5d and Pt 5d."], "caution": "The crystal's structure or ground state is in some doubt; see the notes after the results.", "values": {"filled_shells": {"Ti 3d": {"electrons_per_atom": 2.8, "centre_eV": -2.35, "lower_mark_eV": -5.3, "upper_mark_eV": -0.2}, "Ir 5d": {"electrons_per_atom": 7.9, "centre_eV": -3.5, "lower_mark_eV": -5.3, "upper_mark_eV": -1.7}, "Pt 5d": {"electrons_per_atom": 8.9, "centre_eV": -4.08, "lower_mark_eV": -5.6, "upper_mark_eV": -2.2}}, "states_at_the_fermi_level_per_eV_per_atom": 0.75, "mean_states_per_eV_per_atom_in_ranges_from_the_fermi_level": {"−1.5 to 0 eV": 0.7, "−0.3 to 0 eV": 0.88, "0 to 0.3 eV": 0.6, "0 to 1.5 eV": 0.96}, "shares_at_the_fermi_level_percent": {"Ti 3d": 72, "Pt 5d": 8, "Ir 5d": 7, "the rest": 12}, "states_at_the_fermi_level_per_eV_per_atom_of_its_element": {"Ti 3d": 1.09, "Ir 5d": 0.21, "Pt 5d": 0.25}}, "structure": {"cell": {"a": 2.865, "c": 7.385}, "sites": [["Ti", "2g", 0, 0, 0.2393], ["Ir", "1c", 0.5, 0.5, 0], ["Pt", "1d", 0.5, 0.5, 0.5]], "relaxed_in": "r²SCAN", "starting_structure": "a calculated one from the Alexandria database"}, "ground_state": {"method": "r²SCAN", "program": "our DFT code", "energy_above_hull_meV_per_atom": 26, "magnetic_order": "antiferromagnetic"}, "notes_on_the_results": {"notes": ["Within 1.5 eV of the Fermi level the density of states, per eV and atom and averaged over about 0.1 eV, is highest (1.59) at +1.45 eV. Within 1.5 eV of the Fermi level it is lowest (0.52) at the lower end of that range.", "The remaining notes are on the crystal's structure and ground state.", "DFT often gives a metal weak moments that the real one lacks, so this one's may not be real."]}, "run_times": {"this_property": ["Our DFT code, r²SCAN single point with density of states (4 atoms, 720 k-points, 4,761-point k-mesh for the density of states, spin-polarised): 92 s on 4 vCPUs (AMD EPYC)."]}}